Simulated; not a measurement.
{"formula": "CaTiO3", "space_group": "Pnma", "property": "point defect", "of": {"defect": "Cl on O's site", "site": ["O", "4c", 0.481, 0.25, 0.5768]}, "method": {"name": "HSE06 supercell at one k-point, with the atoms held where r²SCAN left them after a search in PBEsol, and corrected for its size", "program": "VASP 6.6.1, with our DFT code for the band gap and the permittivities, and pydefect 0.10.1 for the correction", "known_error": "Twenty donors' levels were 0.13 eV from measured ones on average, but the eight deeper than 0.1 eV were 0.3 off and the worst 1.2."}, "notes": ["Only the nearest neighbours are listed, so longer bonds may be left out.", "A shallow level's depth isn't the hybrid's own, since the model takes its mass and permittivity from the study in r²SCAN. In such a compound of Ti, HSE06's gap may be too wide as well as too narrow, and the levels' depths err with it.", "The remaining notes are on the crystal's structure and ground state.", "The gap in r²SCAN is typically 20 to 30% too narrow, by our tests."], "caution": "Some of these results are doubtful; see the notes after them.", "values": {"host_band_gap_eV": 3.92, "stable_charges": [1, 0], "further_charges_may_be_stable": true, "transition_levels": [{"charges": "+1/0", "above_valence_band_eV": 3.92, "below_conduction_band_eV": 0.0, "kind": "shallow donor"}]}, "structure": {"cell": {"a": 5.451, "b": 7.624, "c": 5.362}, "sites": [["Ca", "4c", 0.042, 0.25, 0.4913], ["Ti", "4a", 0, 0, 0], ["O", "4c", 0.481, 0.25, 0.5768], ["O", "8d", 0.21, 0.5403, 0.7094]], "relaxed_in": "r²SCAN", "starting_structure": "a measured one from the Crystallography Open Database"}, "ground_state": {"method": "r²SCAN", "program": "our DFT code", "energy_above_hull_meV_per_atom": 0, "magnetic_order": "none"}, "notes_on_the_results": {"notes": ["By its imaginary polar vibration the perfect crystal would distort at 0 K, and these numbers are for the undistorted form.", "Charges from +1 to −1 were calculated, in a supercell of 80 atoms whose images lie 10.7 Å apart. There, at one mean-value k-point, away from Γ, VASP relaxed nine defect structures with PBEsol, and then, with r²SCAN, the best at each charge that the defect held. A relaxation stops, often at its first step in the second functional, once it is predicted to gain under 4 meV more in the first or 8 meV in the second, and that gain is counted. One that runs out of steps may have up to 50 meV left. The size correction (after Kumagai and Oba) uses a static permittivity taken as over 200. In our DFT code's perturbation theory with r²SCAN a polar vibration is imaginary, at 34i cm⁻¹, so the crystal has no static permittivity of its own, and that vibration is taken as real and very soft. Of two sites it is on the one that is lowest at a charge of +1, by 0.08 eV in PBEsol. Its other charges were started only there, and on another site its levels may differ.", "VASP then ran HSE06 on two of the defect's structures and on the perfect cell, with the atoms held. Those are the states that were stable in r²SCAN or might become so, and the hybrid hasn't tested any other charge. The valence-band top is the perfect cell's highest level, moved by r²SCAN's step from its k-point to the true top, and the gap of 3.9 eV is HSE06's by our DFT code.", "As the Fermi level rises through the gap, the defect's charge goes from +1 to 0. (+1/0) is shallow: no deeper state of its electron was found, and a hydrogen-like model with a calculated band mass of 0.87 free-electron masses binds it by under 0.01 eV. No negative state was found to be stable in the gap.", "Counting from the valence-band top, the study from r²SCAN's energies, in the same gap, has (+1/0) shallow, under 0.01 eV from the conduction-band bottom by a hydrogen-like model.", "At a charge of +1, it has 2 Ti at 2.32 Å, 3 Ca at 2.52 to 2.99 Å and 2 O at 2.80 Å, where O had 2 Ti at 1.95 Å, 3 Ca at 2.34 to 3.09 Å and 2 O at 2.79 Å, and lies 0.3 Å off the site.", "In HSE06 some of the charge is in a band at a charge of 0, so that state is left out.", "At a charge of −1 the extra electrons spread widely from each of the search's usual starting structures that settled in PBEsol, whose conduction band lies too low. So four distorted starting structures were relaxed again at a k-point where that band lies 0.23 eV higher. None gave a settled structure with those electrons localised in the gap. A DX centre isn't ruled out.", "These further numbers aren't settled. A state at a charge of 0 isn't counted, since some of the charge is in a band. If it is counted, then by HSE06's own states, at +1 and 0, (+1/0) lies 0.00 eV inside the conduction band. The energy of so spread an electron depends on the cell. At its one k-point, the perfect crystal's lowest empty level lies 0.22 eV above the conduction-band bottom, and the electron gains up to 0.15 eV by exchange with itself."]}, "run_times": {"this_property": ["Our DFT code, r²SCAN single point (20 atoms, 36 k-points): 8 s on 4 vCPUs (AMD EPYC).", "Our DFT code, HSE06 single point with band energies (20 atoms, 54 k-points, bands at 3 k-points): 67 s on 16 vCPUs (AMD EPYC).", "Our DFT code, r²SCAN single point with band energies (20 atoms, 96 k-points, bands at 4 k-points): 17 s on 4 vCPUs (AMD EPYC).", "Our DFT code, r²SCAN DFPT Γ-point phonons, permittivity and Born charges with their ground state (20 atoms, 72 k-points, further k-points of its own for the field's response): 75 s on 16 vCPUs (AMD EPYC).", "Our DFT code, r²SCAN DFPT Γ-point phonons with their ground state (20 atoms, 280 k-points): 2.1 min on 16 vCPUs (AMD EPYC).", "pydefect, finite-size charge corrections, 10 runs: 1 to 3 s each on 4 vCPUs, summing to 20 s.", "Its runs, timed or not, include those on the perfect crystal, and the semilocal search for the defect's structures."]}}